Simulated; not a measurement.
{"formula": "WTe2", "space_group": "P-6m2", "property": "one free layer's structure and bands, and the energy to peel it off the crystal", "method": {"name": "r²SCAN+rVV10, with HSE06 for the gap that is marked so", "program": "dft", "known_error": "In our tests its exfoliation energies lay within the wide scatter of measurements for three crystals and 35% under the one measurement for a fourth, the gaps of 11 monolayers were on average a fifth narrower than tunnelling spectra give on a substrate (which itself narrows them), and the ionisation energies of three dichalcogenides were within 0.15 eV of the usual values on a substrate, so that with the narrow gaps their affinities came out 0.4 to 0.6 eV too large, while wide-gap BN's ionisation energy was 1.5 eV too small. Those tests were all without HSE06."}, "notes": ["The layer's other figures leave out spin–orbit coupling.", "The shortest contact between the crystal's layers is Te–Te.", "The layer was relaxed with about 14 Å of vacuum between its images, keeping its symmetry, and wasn't tested for distortions or unstable vibrations. Its cell is converged to about 0.3% by its stress, with any steps made between relaxations in fixed cells.", "The space group and the ground state are the bulk crystal's, as are the sizes of the errors in the later notes, though their warnings about the method hold for the layer too.", "The remaining notes are on the crystal's structure and ground state.", "Without spin–orbit coupling, a narrow gap in r²SCAN+rVV10 of a compound of Sb, Te, Hg or Tl can be too wide as well as too narrow.", "With spin–orbit coupling a gap in r²SCAN+rVV10 is usually too narrow, so it needn't be nearer the real one than the gap without."], "caution": "Some of these results are doubtful; see the notes after them.", "structure": {"free_layer": {"layer_group_in_its_standard_setting": "p-6m2", "cell": {"a": 3.538, "b": 3.538, "gamma": 120.0}, "columns": ["element", "x", "y", "height_Å"], "atoms": [["W", 0.0, 0.0, 0.0], ["Te", 0.6667, 0.3333, -1.798], ["Te", 0.6667, 0.3333, 1.798]], "relaxed_in": "r²SCAN+rVV10"}, "bulk_crystal": {"cell": {"a": 3.538, "c": 22.061}, "sites": [["W", "1a", 0, 0, 0], ["W", "2h", "1/3", "2/3", 0.3222], ["Te", "2g", 0, 0, 0.2406], ["Te", "2g", 0, 0, 0.4038], ["Te", "2h", "1/3", "2/3", 0.0816]], "relaxed_in": "r²SCAN+rVV10", "starting_structure": "a calculated one from the Alexandria database"}}, "values": {"exfoliation_energy_meV_per_Å2": 20.2, "exfoliation_energy_meV_per_atom": 73, "exfoliation_energy_from_a_better_stacking_meV_per_Å2": 22.9, "layer_band_gap_eV": 1.18, "layer_gap_is_direct": true, "layer_valence_top_at": "K", "layer_conduction_bottom_at": "K", "layer_band_gap_hse06_eV": 1.48, "layer_band_gap_with_spin_orbit_eV": 0.86, "layer_ionisation_energy_eV": 4.88, "layer_electron_affinity_eV": 3.7, "layer_magnetic_order": "none", "layer_thickness_between_outermost_nuclei_Å": 3.6, "layer_strain_when_freed_percent": 0.0, "layer_spacing_in_the_crystal_Å": 7.35, "shortest_contact_between_layers_Å": 4.06}, "ground_state": {"method": "r²SCAN+rVV10", "program": "dft", "energy_above_hull_meV_per_atom": 42, "magnetic_order": "none"}, "notes_on_the_results": {"notes": ["By an estimate from runs of rigid layers, the crystal would gain 2.7 meV/Å² by sliding its layers to another stacking.", "Where the edges lie is less sure than the gap, since other valleys may come close.", "In HSE06, by the DFT code, at the same positions and without spin–orbit coupling, the layer's gap is 1.48 eV, direct or nearly so. The crystal's gap in HSE06 is 1.31 eV.", "In the DFT code's r²SCAN+rVV10, the layer's gap is 0.86 eV with spin–orbit coupling and 1.18 eV without.", "The remaining notes are on the crystal's structure and ground state.", "The crystal lies 42 meV per atom above another structure of this formula, one from the Materials Project in space group Pmn2_1."]}, "run_times": {"this_property": ["r²SCAN+rVV10 single point, 21 runs: from 5 s (3 atoms, 49 k-points, cell with vacuum) to 28 s (9 atoms, 98 k-points) on 4 vCPUs (AMD EPYC), summing to 5.7 min.", "r²SCAN+rVV10 single point, 3 runs (9 atoms, 98 k-points): 9 to 13 s each on 16 vCPUs (AMD EPYC), summing to 32 s.", "r²SCAN+rVV10 relaxation in a fixed cell, 2 runs (3 atoms, 49 k-points, cell with vacuum, 4 steps): 7 s each on 4 vCPUs (AMD EPYC).", "r²SCAN+rVV10 single point with band energies, 4 runs (3 atoms, 49 k-points, cell with vacuum): from 7 s (bands at 13 k-points) to 12 s (bands at 53 k-points) on 4 vCPUs (AMD EPYC), summing to 38 s.", "HSE06 single point with band energies, 2 runs (128 k-points): 18 s (3 atoms, bands at 3 k-points, cell with vacuum) and 70 s (9 atoms, bands at 2 k-points) on 16 vCPUs (AMD EPYC).", "r²SCAN+rVV10+SOC single point with band energies (3 atoms, 72 k-points, bands at 11 k-points, cell with vacuum): 13 s on 4 vCPUs (AMD EPYC).", "r²SCAN+rVV10+SOC single point with band energies (3 atoms, 72 k-points, with a search for the band edges over many further k-points, cell with vacuum): 7 s on 16 vCPUs (AMD EPYC).", "Together these used 61 vCPU-minutes."]}}